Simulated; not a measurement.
{"formula": "TiTa2Si2", "space_group": "P4/mbm", "property": "orbital make-up of the electronic states", "method": {"name": "r²SCAN, with Löwdin's projections of the states", "program": "our DFT code", "known_error": "In our tests on 61 crystals, our DFT code and VASP agreed within 0.05 eV on a centre and 1 point on a share nine times in ten, but another choice of orbitals often changes a share by 10 to 60% of itself, and typically moves a centre by 0.1 eV, or by 0.3 for an early metal's d and 0.7 for a metal's p."}, "notes": ["Our DFT code projects the states on free atoms' orbitals, made orthogonal by Löwdin's method, and our own script averages over energy, so counts and shares are approximate.", "A shell's centre is the mean energy of the middle 80% of its filled states, over all its element's atoms, and its marks are the means around their 10% and 90% points. Its count includes its share of the bonds, so a formally empty shell has one too.", "Energies are from the Fermi level, and states are counted down to −17 eV. A shell may have gaps between its marks, so its centre is a mean and needn't be a level. Weight in a distant band can pull a mark far out, and the centre too.", "Densities of states are of both spins, and are converged to about 5%, except beside narrow peaks and in dips. Those at the Fermi level are averaged over about 0.1 eV, so beside a steep edge they take in its tail.", "The rest of the states lies in shells that aren't named, such as most elements' outer s, or in no orbital, as between the atoms. Most metals' empty p shells aren't projected on, so their neighbours' counts and shares take in part of that weight.", "These states are calculated without spin–orbit coupling, which would split Ta 5d."], "values": {"filled_shells": {"Ti 3d": {"electrons_per_atom": 2.9, "centre_eV": -2.01, "lower_mark_eV": -5.0, "upper_mark_eV": -0.7}, "Ta 5d": {"electrons_per_atom": 4.3, "centre_eV": -2.91, "lower_mark_eV": -6.8, "upper_mark_eV": -1.0}, "Si 3p": {"electrons_per_atom": 2.9, "centre_eV": -4.38, "lower_mark_eV": -7.7, "upper_mark_eV": -2.2}}, "states_at_the_fermi_level_per_eV_per_atom": 0.23, "mean_states_per_eV_per_atom_in_ranges_from_the_fermi_level": {"−1.5 to 0 eV": 0.51, "−0.3 to 0 eV": 0.21, "0 to 0.3 eV": 0.3, "0 to 1.5 eV": 0.6}, "shares_at_the_fermi_level_percent": {"Ta 5d": 44, "Ti 3d": 42, "Si 3p": 8, "the rest": 6}, "states_at_the_fermi_level_per_eV_per_atom_of_its_element": {"Ti 3d": 0.49, "Ta 5d": 0.25, "Si 3p": 0.046}}, "structure": {"cell": {"a": 6.625, "c": 3.496}, "sites": [["Ti", "2a", 0, 0, 0], ["Ta", "4h", 0.1721, 0.6721, 0.5], ["Si", "4g", 0.3725, 0.8725, 0]], "relaxed_in": "r²SCAN", "starting_structure": "a calculated one from the Open Quantum Materials Database"}, "ground_state": {"method": "r²SCAN", "program": "our DFT code", "energy_above_hull_meV_per_atom": 5, "magnetic_order": "none"}, "notes_on_the_results": {"notes": ["Within 1.5 eV of the Fermi level the density of states, per eV and atom and averaged over about 0.1 eV, is highest (1.13) at −1.20 eV. It stays above half of that from −1.58 to −0.93 eV, which reaches beyond those 1.5 eV. Within 1.5 eV of the Fermi level it is lowest (0.20) at −0.20 eV."]}, "run_times": {"this_property": ["Our DFT code, r²SCAN single point with density of states (10 atoms, 360 k-points, 1,900-point k-mesh for the density of states): 16 s on 16 vCPUs (AMD EPYC)."]}}